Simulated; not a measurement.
{"formula": "Mo2As3P", "space_group": "Cm", "property": "relaxed structure and formation energy", "method": {"name": "r²SCAN", "program": "dft", "known_error": "On compounds other than oxides and halides in our tests, it missed measured formation enthalpies by 0.06 eV per atom and volumes by 1.6% on average. Its competing phases and elements may have used any of our builds. Put on one zero, their energies agreed within 0.13 meV per atom in nine of ten, but about one magnetic run in fifty ended in another state."}, "notes": ["A learned potential took the relaxation's first steps, and DFT finished it. No distortion of lower symmetry was looked for, except any that an order of spins or orbitals brings, so the crystal may be unstable against one.", "The hull is built from a list of measured and predicted phases of these elements, in the same method. Most of those were relaxed by a learned potential and then loosely by DFT, which in a few left the potential's cell as it was.", "In our tests the cohesive energies of 22 transition metals missed by 0.4 eV per atom on average, and a compound carries its elements' errors in proportion.", "The states at the Fermi level are averaged over about 0.1 eV.", "A label such as Mo1 counts that element's sites, in the structure's order.", "Our list of phases has no other structure of this formula, so none was compared.", "The relaxed crystal is itself among the listed phases, one from the Materials Project."], "values": {"formation_energy_eV_per_atom": -0.331, "energy_above_hull_meV_per_atom": 39, "cohesive_energy_eV_per_atom": 4.21, "band_gap_eV": 0.0, "states_at_fermi_level_per_eV_per_atom": 0.26, "unenhanced_sommerfeld_coefficient_mJ_per_K2_per_mol_of_atoms": 0.61, "density_g_per_cm3": 7.59, "volume_Å3_per_atom": 16.32, "magnetic_order": "none", "dimensions_of_bonding": 3, "is_polar": true, "nearest_neighbours_Å": {"As–P": 2.36, "Mo–P": 2.49, "Mo–As": 2.57}, "neighbours": {"Mo1": "2 P at 2.49 Å, 6 As at 2.57 to 2.75 Å and 3 Mo (1 at 3.04 and 2 at 3.29 Å)", "Mo2": "1 P at 2.50 Å, 7 As at 2.57 to 2.73 Å and 3 Mo (1 at 3.04 and 2 at 3.29 Å)", "As1": "3 P (1 at 2.36 and 2 at 2.72 Å) and 3 Mo at 2.57 Å", "As2": "5 Mo (2 at 2.59, 1 at 2.66 and 2 at 2.75 Å) and 3 As (2 at 2.90 and 1 at 2.91 Å)", "As3": "5 Mo (2 at 2.60, 1 at 2.66 and 2 at 2.73 Å) and 3 As (2 at 2.90 and 1 at 2.91 Å)", "P": "3 As (1 at 2.36 and 2 at 2.72 Å) and 3 Mo (2 at 2.49 and 1 at 2.50 Å)"}, "lowest_mixture_of_other_formulas": [{"formula": "MoAs2", "space_group": "C2/m", "share_of_atoms": 0.5, "formation_energy_eV_per_atom": -0.267, "structure_is_from": "the Materials Project"}, {"formula": "MoP", "space_group": "P-6m2", "share_of_atoms": 0.333, "formation_energy_eV_per_atom": -0.709, "structure_is_from": "the Materials Project"}, {"formula": "As", "share_of_atoms": 0.167}], "energy_above_that_mixture_meV_per_atom": 39}, "structure": {"cell": {"a": 8.931, "b": 3.292, "c": 7.675, "beta": 119.76}, "sites": [["Mo", "2a", 0, 0, 0], ["Mo", "2a", 0.3173, 0, 0.417], ["As", "2a", 0.0281, 0, 0.6832], ["As", "2a", 0.5628, 0, 0.3165], ["As", "2a", 0.7567, 0, 0.1045], ["P", "2a", 0.3127, 0, 0.7395]], "relaxed_in": "r²SCAN", "before_relaxation": {"source": "a calculated one from the Materials Project", "space_group": "Cm", "cell": {"a": 9.003, "b": 3.282, "c": 7.762, "beta": 119.84}, "sites": [["Mo", "2a", 0, 0, 0], ["Mo", "2a", 0.3168, 0, 0.418], ["As", "2a", 0.0289, 0, 0.6854], ["As", "2a", 0.5635, 0, 0.3207], ["As", "2a", 0.7564, 0, 0.1023], ["P", "2a", 0.3132, 0, 0.7397]]}}, "notes_on_the_results": {"notes": ["Through its 3 P, As1 shares corners with 6 As (As–P–As 74 to 139°). That count leaves out Mo.", "The formation energy is relative to bcc Mo, black As (not its usual form) and black P (measured enthalpies usually start from red P or else from white P, which lies higher).", "No lower state came from starting with parallel spins.", "Its electrons could fill whole bands, but these overlap the next by at least 0.78 eV."]}, "run_times": {"relaxation_and_ground_state": ["r²SCAN single point, 5 runs (6 atoms): from 9 s (384 k-points, light settings) to 24 s (960 k-points) on 4 vCPUs, summing to 79 s.", "r²SCAN relaxation (6 atoms, 432 k-points, 9 steps): 34 s on 4 vCPUs (AMD EPYC 9R45).", "r²SCAN single point with band energies (6 atoms, 480 k-points, bands at 614 k-points): 83 s on 4 vCPUs (Intel Xeon Platinum 8259CL).", "Together these used 13 vCPU-minutes."]}}